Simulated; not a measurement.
{"formula": "NaInTe", "space_group": "Cmcm", "property": "relaxed structure and formation energy", "method": {"name": "r²SCAN+rVV10", "program": "dft"}, "notes": ["A learned potential took the relaxation's first steps, and DFT finished it. No distortion of lower symmetry was looked for, except any that an order of spins or orbitals brings, so the crystal may be unstable against one.", "The values with spin–orbit coupling rest on a further run, with no atom moved. All the others leave it out.", "The hull is built from a list of measured and predicted phases of these elements, in the same method. Most of those were relaxed by a learned potential and then loosely by DFT, which in a few left the potential's cell as it was.", "The formation energy is relative to bcc Na, fcc In and trigonal Te."], "caution": "Some of these results are doubtful; see the notes after them.", "values": {"formation_energy_eV_per_atom": -0.708, "energy_above_hull_meV_per_atom": 7, "cohesive_energy_eV_per_atom": 2.8, "band_gap_eV": 0.11, "gap_is_direct": false, "least_direct_gap_eV": 0.26, "density_g_per_cm3": 4.69, "volume_Å3_per_atom": 31.35, "magnetic_order": "none", "formation_energy_with_spin_orbit_eV_per_atom": -0.705, "band_gap_with_spin_orbit_eV": 0.08, "least_direct_gap_with_spin_orbit_eV": 0.22, "dimensions_of_bonding": 3, "is_polar": false, "nearest_neighbours_Å": {"In–In": 2.81, "In–Te": 2.92, "Na–Te": 3.17}, "neighbours": {"Na": "5 Te (1 at 3.17 and 4 at 3.32 Å) and 3 In (2 at 3.52 and 1 at 3.63 Å)", "In": "2 In at 2.81 Å, 2 Te at 2.92 Å and 3 Na (2 at 3.52 and 1 at 3.63 Å)", "Te": "2 In at 2.92 Å and 5 Na (1 at 3.17 and 4 at 3.32 Å)"}, "lowest_mixture_of_other_formulas": [{"formula": "Na2In2Te3", "space_group": "C2/m", "share_of_atoms": 0.583, "formation_energy_eV_per_atom": -0.752, "structure_is_by_analogy": true}, {"formula": "Na2Te", "space_group": "Fm-3m", "share_of_atoms": 0.25, "formation_energy_eV_per_atom": -1.104, "structure_is_from": "the Materials Project"}, {"formula": "In", "share_of_atoms": 0.167}], "energy_above_that_mixture_meV_per_atom": 7}, "structure": {"cell": {"a": 4.196, "b": 17.653, "c": 5.079}, "sites": [["Na", "4c", 0, 0.1717, 0.25], ["In", "4c", 0, 0.966, 0.25], ["Te", "4c", 0, 0.3512, 0.25]], "relaxed_in": "r²SCAN+rVV10", "before_relaxation": {"source": "a calculated one from the Alexandria database", "space_group": "P2_1/m", "cell": {"a": 4.261, "b": 5.143, "c": 9.266, "beta": 103.24}, "sites": [["Na", "2e", 0.1702, 0.25, 0.3472], ["In", "2e", 0.9662, 0.25, 0.9304], ["Te", "2e", 0.3524, 0.25, 0.703]]}}, "notes_on_the_results": {"notes": ["With a gap as narrow as this crystal's, r²SCAN+rVV10 can put the wrong valley lowest, as it does in Ge.", "The crystal's relaxation began in space group P2_1/m with 6 atoms in the primitive cell, and ended within 0.03 Å of the higher symmetry of space group Cmcm.", "Through its 5 Te, Na shares edges with 8 Na, and corners with 4 Na (Na–Te–Na 166°). That count leaves out In.", "No other structure of this formula was found to lie lower.", "No moments survive from a start with parallel spins.", "The band gap is indirect, from the zone-boundary point k = (0, 1, 0) to Γ. The least direct gap lies at the zone-boundary point k = (0, 1, 0). Here k is in the reciprocal axes of the conventional cell.", "Spin–orbit coupling changes the gap by at most a third, and on average narrows the direct gaps by under a third of the least one, so the bands are taken not to be inverted by it.", "In r²SCAN+rVV10, a gap as narrow as this crystal's is often half the real one, or less."], "on_the_method": {"known_error": "On compounds with a large volume per atom in our tests, it missed measured formation enthalpies by 0.06 eV per atom and volumes by 1.7% on average. Its competing phases and elements may have used any of our builds. Put on one zero, their energies agreed within 0.13 meV per atom in nine of ten, but about one magnetic run in fifty ended in another state."}}, "run_times": {"relaxation_and_ground_state": ["The learned potential PET-MAD, first guess at the structure, which DFT may not use (6 atoms): 12 s on 4 vCPUs (AMD EPYC).", "r²SCAN+rVV10 single point, 4 runs (6 atoms): from 8 s (75 k-points, light settings) to 17 s (60 k-points, spin-polarised) on 4 vCPUs (Intel Xeon), summing to 48 s.", "r²SCAN+rVV10 relaxation, 2 runs (6 atoms): 8 s (108 k-points, 7 steps) and 10 s (216 k-points, 6 steps) on 16 vCPUs (AMD EPYC).", "r²SCAN+rVV10 single point with band energies (6 atoms, 120 k-points, bands at 216 k-points): 5 s on 16 vCPUs (AMD EPYC).", "r²SCAN+rVV10 single point with band energies, 2 runs (6 atoms, 120 k-points): 13 s (bands at 15 k-points) and 18 s (bands at 50 k-points) on 4 vCPUs (Intel Xeon).", "r²SCAN+rVV10+SOC single point with band energies, 2 runs (6 atoms, 75 k-points): 4 s (bands at 12 k-points) and 8 s (with a search for the band edges over many further k-points) on 16 vCPUs (AMD EPYC).", "Together these used 15 vCPU-minutes."]}}